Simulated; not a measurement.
{"formula": "Ho3Pt4", "space_group": "R-3", "property": "plasma frequency and Fermi velocity", "method": {"name": "r²SCAN", "program": "Our DFT code and BoltzTraP2 26.3.1", "known_error": "In our tests on 28 metals, its plasma frequencies missed the measured ones by 13% in the median and were mostly too high, most of all in the magnets Fe and FeSn, at 1.7 and 2.6 times the measured."}, "notes": ["BoltzTraP2 interpolated the bands from 1128 irreducible k-points. The sums over the Fermi surface are at 300 K, without spin–orbit coupling. The plasma frequency is Drude's, unscreened. All electrons are taken to have one mean free path λ, which isn't calculated. Correlations that make electrons heavier are left out.", "The remaining notes are on the crystal's structure and ground state.", "Ho is calculated as trivalent, with its 4f electrons held in the core, so their moment and levels are left out. Its PAW file is pslibrary's, regenerated with an added f projector that was set by agreement with VASP.", "The ground state's values with spin–orbit coupling are our DFT code's without it, plus the changes that VASP finds in r²SCAN, since our DFT code can't add it with our PAW files that hold 4f electrons in the core."], "values": {"plasma_frequency_eV": 2.99, "rms_fermi_velocity_1e5_m_per_s": 4.52, "resistivity_times_mean_free_path_1e-16_ohm_m2": 26.8, "lowest_plasma_frequency_eV": 2.86, "highest_plasma_frequency_eV": 3.25, "resistivity_times_mean_free_path_along_best_axis_1e-16_ohm_m2": 23.1, "resistivity_times_mean_free_path_along_worst_axis_1e-16_ohm_m2": 29.2}, "structure": {"cell": {"a": 13.073, "c": 5.674}, "sites": [["Ho", "18f", 0.0421, 0.2099, 0.2379], ["Pt", "3a", 0, 0, 0], ["Pt", "3b", 0, 0, 0.5], ["Pt", "18f", 0.0531, 0.2722, 0.7202]], "relaxed_in": "r²SCAN", "starting_structure": "a calculated one from the Materials Project"}, "ground_state": {"method": "r²SCAN", "program": "our DFT code", "energy_above_hull_meV_per_atom": 0, "magnetic_order_without_4f_moments": "none"}, "notes_on_the_results": {"notes": ["The plasma frequency is 2.86 eV in the ab plane and 3.25 along c, with a root mean square of 2.99. On their own k-mesh, these sums have 0.34 states per eV and atom at the Fermi level.", "The resistivity times λ is 29.2 × 10⁻¹⁶ Ω m² in the ab plane and 23.1 along c, with a harmonic mean of 26.8."]}, "run_times": {"this_property": ["Our DFT code, r²SCAN single point with band energies, 8 runs (14 atoms, 175 k-points): from 12 s (bands at 58 k-points) to 1.7 min (bands at 564 k-points) on 16 vCPUs, summing to 5.1 min.", "BoltzTraP2, band interpolation and Boltzmann transport, 4 runs (14 atoms, 6 bands): from 3 s (58 irreducible k-points) to 8 s (1,128 irreducible k-points) on 4 vCPUs (Intel Xeon), summing to 20 s.", "Together these used 83 vCPU-minutes."]}}